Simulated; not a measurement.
{"property": "hyperfine couplings of a paramagnetic defect, as ESR and ENDOR would see them", "host": "Hf₀.₅Zr₀.₅O₂ in hafnia's polar orthorhombic form, with Hf and Zr in alternate (001) planes", "formula": "HfZrO4", "defect": "Sr on a site of Hf next to W on a site of Hf", "symbol": "Sr_Hf–W_Hf", "charge": 1, "spin_S": "1/2", "method": "Every coupling is calculated by DFT, and not measured, in the plane-wave PAW program VASP 6.6.1 (a patched build), with the tensors as in Szász, Hornos, Marsman and Gali (Phys. Rev. B 88, 075202). Each is under its method's name: the screened hybrid HSE06; DD-PBE0, an unscreened hybrid with a share of 1/ε∞ = 0.205 of exact exchange (with ε∞ from r²SCAN in our DFT code); the meta-GGA r²SCAN; or the GGA PBEsol. With less exact exchange a trapped carrier tends to spread further. The cell has 144 sites, on r²SCAN's lattice from our DFT code, with the Γ point alone, a cutoff of 400 eV and the PAW files Hf_sv, O, Sr_sv_GW, W_sv_GW and Zr_sv_GW. The starting structure and the spin came from an earlier search over sites, shapes and spins, in r²SCAN and HSE06 in our DFT code. HSE06 relaxed it at that spin, aiming at forces under 0.05 eV/Å. Each method was then made self-consistent at that one structure and spin, from HSE06's orbitals. The contact term includes VASP's perturbative term for the core's polarisation at O, which VASP finds with a GGA's potential in every method. It leaves out the frozen core's polarisation at Hf, Sr, W and Zr. No quadrupole coupling is given for Hf, as the field gradient there depends too much on the PAW file or on spin–orbit coupling. The calculation is scalar-relativistic, with no spin–orbit coupling, and so has no g shift and no orbital term. It has no vibrations either. Nuclear spins, moments and abundances are from EasySpin's table, after Stone (IAEA INDC(NDS)-0658 and 0650).", "lab_check": "For nuclei other than transition-metal guests' own, the method passed its check against 73 measured couplings of 45 centres: HSE06's median error in a coupling's size was 7%, with 65 within 30%. DD-PBE0's was 7%, r²SCAN's 10% and PBEsol's 19%. HSE06's median error in 16 measured quadrupole couplings' sizes was 8%, and 58 of 71 centres had the point group of their source's model. Signs weren't checked, and many of the measured values were read from abstracts or from others' tables. Another 8 measured centres have no finished calculation.", "known_error": "In tests in HSE06 on a few centres, the largest coupling of the atom with the most spin changed by up to 7% in a cell twice as large (5 centres, in SiC, AlN, Si₃N₄ and HfO₂), by up to 3% with a higher cutoff and finer grids (9 centres), and by under 1% when relaxed further (10). In the first two of those tests, weaker couplings changed by up to 11% and 6%. All of those were at the Γ point. For five more centres in smaller cells of InGaZnO₄, In₂O₃ and ZnO, three of them at a mean-value point, the higher cutoff and finer grids changed none by over 4%. In narrower gaps the spin reaches further, and the errors are larger: for Se⁺ in Si, in PBEsol, 512 sites on a mesh changed the nearest Si's coupling by about 20%, and a weaker one by over a factor of two. Each PAW file was tested on a few small radicals or free ions, against all-electron X2C in PySCF in the same functional, with the coupling's operator by our own code. Each isotope below has VASP's error in a for the worst test with s-like spin, and for the worst with pure p or d spin, whose a comes from polarisation alone, where there was such a test. Those errors are percentages of the all-electron HSE06 value, and a positive one lies on the side away from zero. With p or d spin, much of r²SCAN's and PBEsol's difference from HSE06 in a is this error in the core's treatment, so b and the atoms' spins compare the functionals more fairly. The field gradients weren't tested in that way. Quadrupole couplings of B, Zn, Ga, Ge and In may be somewhat off. Searching 61 defects again, with three times the random moves, found a lower state at 7 of their 183 stable charges (4%).", "definitions": "Couplings are for H = S·A·I, with the state's whole spin S, and include the sign of the isotope's magnetic moment. The isotropic part a is the contact term. The axial part b is half of the dipolar principal value of largest size, so an axial tensor has a + 2b along its axis and a − b across it. At g = 2, 28.0 MHz splits a line by 1 mT. Vzz is the electric field gradient's principal value of largest size, and η is |Vxx − Vyy|/|Vzz|. In the methods other than HSE06, b and Vzz are from the principal values whose axes lie nearest to HSE06's. An atom's spin is the net spin, in electrons, of all the space that is nearer to it than to any other atom, so a vacancy's is shared among its neighbours. The parts by angular momentum are those within its PAW sphere, which misses much of a diffuse orbital and can take in some of a neighbour's. Places are in Å from the defect's middle. They and the axes are in the Cartesian frame of the primitive cell below. A small v is a vacancy.", "notes": ["In the search this charge was never the lowest, at any Fermi level in the gap, so it would be seen only out of equilibrium, as after light or irradiation.", "No a is given in r²SCAN for W. In the other methods it may be well off too, through the PAW file. ", "A small a of Zr is rough, and wasn't used in finding the point group. The couplings were calculated with VASP's fine grid doubled. "], "structure_in_HSE06": {"in_words": "One Sr lies on a 7-fold site of Hf, with 8 O at 2.31 to 3.04 Å. One W lies on a 7-fold site of Hf, with 7 O at 1.77 to 2.30 Å. Those two atoms are 3.82 Å apart.", "atoms_as_element_x_y_z_spin": ["Sr -1.40 -1.30 0.01 0.02", "W 1.40 1.30 -0.01 0.00", "O 0.63 -0.10 -0.77 0.00", "O 1.83 0.33 1.60 0.00", "O 2.27 2.55 -1.21 0.00", "O 0.11 2.22 1.13 0.00", "O 3.10 0.38 -0.62 0.00", "O 2.62 2.62 1.22 0.00", "O -0.23 2.29 -1.30 0.00", "O -2.83 -2.53 1.35 0.00", "O -2.24 0.71 -0.79 0.60", "O -0.69 -0.37 2.12 0.00", "O -0.09 -2.84 -1.36 0.00", "O -3.00 -2.54 -1.36 0.00", "O 0.00 -2.83 1.34 0.01", "O -2.87 2.64 -1.25 0.35"]}, "spin_on_all_atoms_by_element": {"HSE06": {"Hf": -0.02, "O": 1.0, "Sr": 0.02, "W": 0.0, "Zr": -0.01}, "DD-PBE0": {"Hf": -0.02, "O": 1.0, "Sr": 0.02, "W": 0.0, "Zr": -0.01}, "r²SCAN": {"Hf": -0.02, "O": 1.0, "Sr": 0.02, "W": 0.0, "Zr": -0.01}, "PBEsol": {"Hf": -0.01, "O": 0.99, "Sr": 0.02, "W": 0.0, "Zr": 0.0}}, "isotopes": {"⁸⁷Sr": {"I": "9/2", "γ/2π_MHz/T": -1.851, "Q_barn": 0.305, "natural_abundance_percent": 7.0, "tests_on_radicals": {"with s-like spin": {"all_electron_a_in_HSE06_MHz": -405, "VASP's_error_percent": {"HSE06": -2, "r²SCAN": 24, "PBEsol": -1}}, "VASP's_error_in_b_in_HSE06_percent": 8}}, "¹⁸³W": {"I": "1/2", "γ/2π_MHz/T": 1.796, "natural_abundance_percent": 14.31, "tests_on_radicals": {"with pure d spin": {"all_electron_a_in_HSE06_MHz": -355, "VASP's_error_percent": {"HSE06": 28, "r²SCAN": 46, "PBEsol": 16}}}}, "¹⁷O": {"I": "5/2", "γ/2π_MHz/T": -5.774, "Q_barn": -0.0256, "natural_abundance_percent": 0.038, "tests_on_radicals": {"with s-like spin": {"all_electron_a_in_HSE06_MHz": -275, "VASP's_error_percent": {"HSE06": 3, "r²SCAN": 15, "PBEsol": 6}}, "with pure p spin": {"all_electron_a_in_HSE06_MHz": -58.8, "VASP's_error_percent": {"HSE06": 5, "r²SCAN": 69, "PBEsol": 19}}, "VASP's_error_in_b_in_HSE06_percent": 2}}, "¹⁷⁷Hf": {"I": "7/2", "γ/2π_MHz/T": 1.728, "Q_barn": 3.37, "natural_abundance_percent": 18.6, "tests_on_radicals": {"with pure d spin": "none", "with s-like spin": {"all_electron_a_in_HSE06_MHz": 511, "VASP's_error_percent": {"HSE06": 10, "r²SCAN": 10, "PBEsol": 12}}, "VASP's_error_in_b_in_HSE06_percent": -7}}, "⁹¹Zr": {"I": "5/2", "γ/2π_MHz/T": -3.975, "Q_barn": -0.176, "natural_abundance_percent": 11.22, "tests_on_radicals": {"with pure d spin": {"all_electron_a_in_HSE06_MHz": 241, "VASP's_error_percent": {"HSE06": 16, "r²SCAN": 58}}, "with s-like spin": {"all_electron_a_in_HSE06_MHz": -255, "VASP's_error_percent": {"HSE06": -12, "r²SCAN": -9, "PBEsol": -10}}, "VASP's_error_in_b_in_HSE06_percent": 0}}}, "about_the_shells": "No symmetry was imposed on the runs. The approximate point group has those of the crystal's operations that keep the nearby atoms within 0.07 Å (0.2 Å in a flexible network, if its bonds match), and the main spins and their couplings within 15%, in HSE06 or on a mesh if one was run. Spins and tensors are averaged over it, since the supercell and its k-point often have less symmetry than the defect. Where they split like nuclei by more than that, the group found is too low. A shell is the nuclei of one element that lie about as far from the defect's middle and whose principal values match within about 5% of the largest, by symmetry or by chance. Its values are their mean, and its place, neighbours and axis are those of one of them. Only the defect's own atoms, those with the most spin and the most strongly coupled are given, and none that lies nearly as close to the defect's image in the next cell. The values are for one frozen structure, whose spin can be gathered on fewer atoms than ESR finds. A real centre that hops or tunnels between like distortions shows their average, and one on another of the host's sites may differ.", "approximate_point_group": "C1", "shells": [{"nucleus": "⁸⁷Sr", "count": 1, "role": "the defect's own", "place_Å": "-1.40 -1.30 0.01", "from_the_nearest_atom_with_the_most_spin_Å": 2.32, "neighbours": "8 O at 2.31 to 3.04 Å", "spin_on_each_atom": {"HSE06": 0.021, "DD-PBE0": 0.021, "r²SCAN": 0.021, "PBEsol": 0.021}, "spin_in_its_sphere_in_HSE06": {"s": 0.008, "p": 0.013, "d": 0.013, "f": 0.003}, "isotropic_a_MHz": {"HSE06": -19.3, "DD-PBE0": -18.9, "r²SCAN": -24.5, "PBEsol": -14.6}, "axial_b_MHz": {"HSE06": -6.9, "DD-PBE0": -6.9, "r²SCAN": -6.99, "PBEsol": -6.92}, "principal_values_in_HSE06_MHz": [-33.1, -12.5, -12.4], "axis_of_b_in_HSE06": "-0.42 0.82 -0.39", "quadrupole_coupling_eQVzz/h_MHz": {"HSE06": 30.7, "DD-PBE0": 30.2, "r²SCAN": 29.6, "PBEsol": 27.3}, "η_in_HSE06": 0.79}, {"nucleus": "¹⁸³W", "count": 1, "role": "the defect's own", "place_Å": "1.40 1.30 -0.01", "from_the_nearest_atom_with_the_most_spin_Å": 3.77, "neighbours": "7 O at 1.77 to 2.30 Å", "spin_on_each_atom": {"HSE06": -0.001, "DD-PBE0": -0.001, "r²SCAN": -0.001, "PBEsol": -0.001}, "isotropic_a_MHz": {"HSE06": -0.1, "DD-PBE0": -0.09, "PBEsol": -0.23}, "axial_b_MHz": {"HSE06": 0.04, "DD-PBE0": 0.03, "r²SCAN": 0.03, "PBEsol": 0.02}, "principal_values_in_HSE06_MHz": [-0.14, -0.13, -0.03]}, {"nucleus": "¹⁷O", "count": 1, "role": "the one with the most spin in HSE06", "place_Å": "-2.24 0.71 -0.79", "neighbours": "1 Hf at 2.08 Å, 1 O at 2.08 Å, 1 Zr at 2.10 Å and 1 Sr at 2.32 Å", "spin_on_each_atom": {"HSE06": 0.599, "DD-PBE0": 0.586, "r²SCAN": 0.562, "PBEsol": 0.501}, "spin_in_its_sphere_in_HSE06": {"s": 0.011, "p": 0.512}, "isotropic_a_MHz": {"HSE06": -55.5, "DD-PBE0": -51.2, "r²SCAN": -85.6, "PBEsol": -36.4}, "core's_part_of_a_in_HSE06_MHz": 83.0, "axial_b_MHz": {"HSE06": -96.7, "DD-PBE0": -94.7, "r²SCAN": -91.3, "PBEsol": -78.8}, "principal_values_in_HSE06_MHz": [-249, 41.7, 40.7], "axis_of_b_in_HSE06": "-0.18 0.97 -0.17", "quadrupole_coupling_eQVzz/h_MHz": {"HSE06": -10.1, "DD-PBE0": -9.78, "r²SCAN": -9.09, "PBEsol": -7.65}, "η_in_HSE06": 0.37}, {"nucleus": "¹⁷O", "count": 1, "place_Å": "-2.87 2.64 -1.25", "from_the_nearest_atom_with_the_most_spin_Å": 2.08, "neighbours": "1 O at 2.08 Å, 2 Zr at 2.20 to 2.33 Å and 2 Hf at 2.21 to 2.24 Å", "spin_on_each_atom": {"HSE06": 0.354, "DD-PBE0": 0.357, "r²SCAN": 0.352, "PBEsol": 0.343}, "spin_in_its_sphere_in_HSE06": {"s": 0.011, "p": 0.306}, "isotropic_a_MHz": {"HSE06": -74.0, "DD-PBE0": -69.5, "r²SCAN": -86.3, "PBEsol": -51.1}, "core's_part_of_a_in_HSE06_MHz": 50.1, "axial_b_MHz": {"HSE06": -58.6, "DD-PBE0": -58.8, "r²SCAN": -58.1, "PBEsol": -54.5}, "principal_values_in_HSE06_MHz": [-191, -15.7, -15.2], "axis_of_b_in_HSE06": "-0.32 0.93 -0.15", "quadrupole_coupling_eQVzz/h_MHz": {"HSE06": -5.36, "DD-PBE0": -5.4, "r²SCAN": -5.23, "PBEsol": -4.93}, "η_in_HSE06": 0.29}, {"nucleus": "¹⁷⁷Hf", "count": 1, "place_Å": "-4.04 1.31 0.06", "from_the_nearest_atom_with_the_most_spin_Å": 2.08, "neighbours": "7 O at 2.03 to 2.27 Å", "spin_on_each_atom": {"HSE06": -0.014, "DD-PBE0": -0.013, "r²SCAN": -0.013, "PBEsol": -0.009}, "spin_in_its_sphere_in_HSE06": {"s": -0.001, "p": -0.001, "d": -0.013}, "isotropic_a_MHz": {"HSE06": -25.8, "DD-PBE0": -24.4, "r²SCAN": -22.9, "PBEsol": -18.4}, "axial_b_MHz": {"HSE06": -0.82, "DD-PBE0": -0.8, "r²SCAN": -0.79, "PBEsol": -0.73}, "principal_values_in_HSE06_MHz": [-27.4, -25.7, -24.2]}, {"nucleus": "⁹¹Zr", "count": 1, "place_Å": "-4.30 3.67 -2.56", "from_the_nearest_atom_with_the_most_spin_Å": 4.02, "neighbours": "7 O at 2.03 to 2.29 Å", "spin_on_each_atom": {"HSE06": 0.008, "DD-PBE0": 0.009, "r²SCAN": 0.008, "PBEsol": 0.01}, "spin_in_its_sphere_in_HSE06": {"s": 0.002, "p": 0.003, "d": 0.003}, "isotropic_a_MHz": {"HSE06": -15.9, "DD-PBE0": -16.3, "r²SCAN": -14.3, "PBEsol": -11.4}, "axial_b_MHz": {"HSE06": -5.05, "DD-PBE0": -5.19, "r²SCAN": -5.41, "PBEsol": -5.78}, "principal_values_in_HSE06_MHz": [-26.0, -11.0, -10.8], "axis_of_b_in_HSE06": "0.77 -0.26 0.58", "quadrupole_coupling_eQVzz/h_MHz": {"HSE06": 22.0, "DD-PBE0": 22.1, "r²SCAN": 21.6, "PBEsol": 21.8}, "η_in_HSE06": 0.49}, {"nucleus": "⁹¹Zr", "count": 1, "place_Å": "-1.59 1.32 -2.69", "from_the_nearest_atom_with_the_most_spin_Å": 2.1, "neighbours": "7 O at 2.02 to 2.33 Å", "spin_on_each_atom": {"HSE06": -0.013, "DD-PBE0": -0.012, "r²SCAN": -0.012, "PBEsol": -0.009}, "spin_in_its_sphere_in_HSE06": {"s": -0.003, "p": -0.001, "d": -0.01}, "isotropic_a_MHz": {"HSE06": 15.1, "DD-PBE0": 14.7, "r²SCAN": 12.5, "PBEsol": 11.0}, "axial_b_MHz": {"HSE06": 0.87, "DD-PBE0": 0.82, "r²SCAN": 0.77, "PBEsol": 0.66}, "principal_values_in_HSE06_MHz": [16.9, 14.9, 13.6], "axis_of_b_in_HSE06": "0.79 -0.45 -0.42", "quadrupole_coupling_eQVzz/h_MHz": {"HSE06": -18.6, "DD-PBE0": -18.5, "r²SCAN": -18.4, "PBEsol": -17.7}, "η_in_HSE06": 0.4}, {"nucleus": "¹⁷O", "count": 1, "place_Å": "-2.20 5.27 -0.74", "from_the_nearest_atom_with_the_most_spin_Å": 4.56, "neighbours": "2 Hf at 2.02 to 2.15 Å and 1 Zr at 2.16 Å", "spin_on_each_atom": {"HSE06": 0.017, "DD-PBE0": 0.018, "r²SCAN": 0.026, "PBEsol": 0.037}, "spin_in_its_sphere_in_HSE06": {"p": 0.015}, "isotropic_a_MHz": {"HSE06": -3.02, "DD-PBE0": -2.95, "r²SCAN": -4.61, "PBEsol": -2.55}, "core's_part_of_a_in_HSE06_MHz": 2.47, "axial_b_MHz": {"HSE06": -3.03, "DD-PBE0": -3.32, "r²SCAN": -4.42, "PBEsol": -5.86}, "principal_values_in_HSE06_MHz": [-9.09, 0.07, -0.03], "axis_of_b_in_HSE06": "0.42 0.81 0.40", "quadrupole_coupling_eQVzz/h_MHz": {"HSE06": 1.58, "DD-PBE0": 1.51, "r²SCAN": 1.34, "PBEsol": 1.12}, "η_in_HSE06": 0.39}], "agreement_between_methods": {"about": "Each is against HSE06. The overlap is 1 − Σ|s − s′|/Σ(|s| + |s′|) over all atoms, and is 1 where their spins are the same. The counts and the mean are over the shells above that have a principal value of 5 MHz or more in HSE06, and the mean is of the changes' sizes, in the principal value whose axis lies nearest to that of HSE06's largest. DD-PBE0 has nearly HSE06's share of exact exchange in this host, so their agreement is little test.", "DD-PBE0": {"overlap_of_the_atoms'_spins": 0.99, "shells_with_the_same_sign_of_a": "7 of 7", "same_strongest_shell": true, "mean_change_in_the_largest_principal_value_percent": 3}, "r²SCAN": {"overlap_of_the_atoms'_spins": 0.96, "shells_with_the_same_sign_of_a": "7 of 7", "same_strongest_shell": true, "mean_change_in_the_largest_principal_value_percent": 15}, "PBEsol": {"overlap_of_the_atoms'_spins": 0.9, "shells_with_the_same_sign_of_a": "7 of 7", "same_strongest_shell": true, "mean_change_in_the_largest_principal_value_percent": 25}}, "host_crystal": {"space_group": "Pc", "primitive_cell_Å": ["0.0000 5.0511 0.0000", "-0.0077 0.0000 5.0781", "5.2654 0.0000 -0.0080"], "supercell_matrix": [[-2, 1, -1], [1, -2, -1], [-1, -2, 1]], "nearest_image_Å": 12.5}, "run_times": ["a rough start in PBEsol or PBEsol+U, an HSE06 relaxation, and the couplings in HSE06 and then in the three other methods, in VASP (144 atoms): 11,213 s on 16 vCPUs (Intel Xeon)."]}